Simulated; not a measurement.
{"formula": "LaPt2Ag2", "space_group": "I4/mmm", "property": "orbital make-up of the electronic states", "method": {"name": "r²SCAN, with Löwdin's projections of the states", "program": "our DFT code", "known_error": "In our tests on 61 crystals, our DFT code and VASP agreed within 0.05 eV on a centre and 1 point on a share nine times in ten, but another choice of orbitals often changes a share by 10 to 60% of itself, and typically moves a centre by 0.1 eV, or by 0.3 for an early metal's d and 0.7 for a metal's p."}, "notes": ["Our DFT code projects the states on free atoms' orbitals, made orthogonal by Löwdin's method, and our own script averages over energy, so counts and shares are approximate.", "A shell's centre is the mean energy of the middle 80% of its filled states, over all its element's atoms, and its marks are the means around their 10% and 90% points. Its count includes its share of the bonds, so a formally empty shell has one too.", "Energies are from the Fermi level, and states are counted down to −12 eV, or −17 for La 5d. A shell may have gaps between its marks, so its centre is a mean and needn't be a level. Weight in a distant band can pull a mark far out, and the centre too.", "Densities of states are of both spins, and are converged to about 5%, except beside narrow peaks and in dips. Those at the Fermi level are averaged over about 0.1 eV, so beside a steep edge they take in its tail.", "The d shell of La is wide enough to take in part of the neighbours' states, so its weight in the filled states and at the Fermi level can be too high.", "The f shell of La is empty in the free atom, so its count is mixed in from other states, and its weight in the filled states and at the Fermi level depends much on the projection.", "These states are calculated without spin–orbit coupling, which would split Pt 5d."], "caution": "Some of these results are doubtful; see the notes after them.", "structure": {"cell": {"a": 4.005, "c": 13}, "sites": [["La", "2a", 0, 0, 0], ["Pt", "4e", 0, 0, 0.3994], ["Ag", "4d", 0, 0.5, 0.25]], "relaxed_in": "r²SCAN", "starting_structure": "a calculated one from the Alexandria database"}, "values": {"filled_shells": {"La 5d": {"electrons_per_atom": 1.9, "centre_eV": -3.14, "lower_mark_eV": -5.4, "upper_mark_eV": -0.8}, "La 4f": {"electrons_per_atom": 0.2, "centre_eV": -2.36, "lower_mark_eV": -4.3, "upper_mark_eV": -0.8}, "Pt 5d": {"electrons_per_atom": 9.1, "centre_eV": -2.9, "lower_mark_eV": -5.0, "upper_mark_eV": -1.4}, "Ag 4d": {"electrons_per_atom": 9.8, "centre_eV": -4.66, "lower_mark_eV": -5.8, "upper_mark_eV": -2.8}}, "states_at_the_fermi_level_per_eV_per_atom": 0.43, "mean_states_per_eV_per_atom_in_ranges_from_the_fermi_level": {"−1.5 to 0 eV": 0.52, "−0.3 to 0 eV": 0.35, "0 to 0.3 eV": 0.38, "0 to 1.5 eV": 0.46}, "shares_at_the_fermi_level_percent": {"Pt 5d": 32, "La 5d": 19, "Ag 4d": 7, "La 4f": 2, "the rest": 40}, "states_at_the_fermi_level_per_eV_per_atom_of_its_element": {"La 5d": 0.42, "La 4f": 0.04, "Pt 5d": 0.34, "Ag 4d": 0.072}}, "ground_state": {"method": "r²SCAN", "program": "our DFT code", "energy_above_hull_meV_per_atom": 84, "magnetic_order": "none"}, "notes_on_the_results": {"notes": ["Within 1.5 eV of the Fermi level the density of states, per eV and atom and averaged over about 0.1 eV, is highest (1.46) at −1.30 eV. Within 1.5 eV of the Fermi level it is lowest (0.14) at −0.85 eV.", "The rest of the states lies in shells that aren't named, such as most elements' outer s, or in no orbital, as between the atoms. At the Fermi level it is so large that the named shells are a poor description. Most metals' empty p shells aren't projected on, so their neighbours' counts and shares take in part of that weight."]}, "run_times": {"this_property": ["Our DFT code, r²SCAN single point with density of states (5 atoms, 9×9×9 k-mesh, 17×17×17 k-mesh for the density of states): 8 s on 16 vCPUs (AMD EPYC)."]}}